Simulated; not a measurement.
{"formula": "YTaO4", "space_group": "P2/c", "property": "point defect", "of": {"defect": "Mg on Y's site"}, "method": {"name": "DD-RSH-CAM supercell at one k-point, with the atoms held where r²SCAN left them after a search in PBEsol, and corrected for its size", "program": "VASP 6.6.1, with our DFT code for the band gap and the permittivities, and pydefect 0.10.1 for the correction", "known_error": "Four deep acceptors' levels were 0.4 to 1.2 eV deeper than measured."}, "notes": ["Charges from +3 to −1 were calculated, in a supercell of 72 atoms whose images lie 9.5 Å apart. There, at one mean-value k-point, away from Γ, VASP relaxed 14 defect structures with PBEsol, and then, with r²SCAN, the best at each charge that the defect held. A relaxation stops, often at its first step in the second functional, once it is predicted to gain under 4 meV more in the first or 8 meV in the second, and that gain is counted. One that runs out of steps may have up to 50 meV left. The size correction (after Kumagai and Oba) uses a static permittivity of 13 to 21 by axis.", "This Mg has no valence electron left to give once the defect's charge is −1, so at +3 the further holes are on the host's atoms, some of which may have formed a new bond. Only the nearest neighbours are listed, so longer bonds may be left out.", "The remaining notes are on the crystal's structure and ground state.", "In a wide-gap oxide of Ti, V, Nb, Ta, Mo or W, the gap in r²SCAN is typically 0 to 15% below the measured edge of absorption, by our tests."], "caution": "Some of these results are doubtful; see the notes after them.", "structure": {"cell": {"a": 5.115, "b": 5.459, "c": 5.305, "beta": 96.46}, "sites": [["Y", "2e", 0, 0.234, 0.25], ["Ta", "2f", 0.5, 0.6947, 0.25], ["O", "4g", 0.2512, 0.0841, 0.5994], ["O", "4g", 0.2683, 0.4367, 0.9925]], "relaxed_in": "r²SCAN", "starting_structure": "a measured one from the Crystallography Open Database"}, "values": {"host_band_gap_eV": 6.93, "stable_charges": null, "transition_levels": [{"charges": "+3/+2", "above_valence_band_eV": 1.2, "below_conduction_band_eV": 5.73}, {"charges": "+2/-1", "above_valence_band_eV": null, "below_conduction_band_eV": null}]}, "ground_state": {"method": "r²SCAN", "program": "our DFT code", "energy_above_hull_meV_per_atom": 0, "magnetic_order": "none"}, "notes_on_the_results": {"notes": ["VASP then ran DD-RSH-CAM on five of the defect's structures and on the perfect cell, with the atoms held. Those are the states that were stable in r²SCAN or might become so, and the hybrid hasn't tested any other charge. The valence-band top is the perfect cell's highest level, moved by r²SCAN's step from its k-point to the true top, and the gap of 6.9 eV is DD-RSH-CAM's by our DFT code. These values leave out spin–orbit coupling, which narrows the ground state's gap by 0.03 eV. DD-RSH-CAM's share of exact exchange falls from 100% at short range to 23% at long range, which is the inverse of the crystal's electronic permittivity, and is half way between at 0.3 Å. Where a band edge is made of d levels whose shell isn't full, DD-RSH-CAM's gap can be far too wide: by 1 to 3 eV in the monoxides from MnO to NiO (Liu et al., 2020, J. Phys.: Condens. Matter 32, 015502). In our tests it is 0.7 eV too wide in TiO₂, whose shell is empty, and in LiCoO₂, whose cobalt has no moment, it is 6.5 eV where HSE06 gives 4.2.", "The study in r²SCAN has these doubts. The closed shell at a charge of +1 came out unstable beside a stable open one, from whose structure it wasn't started. So a lower form or spin of it may have been missed, and its energy and levels aren't settled. By this method a hole also traps itself in the perfect crystal, by 0.50 eV, so no more than the rest of its depth binds it to the defect. The hybrid ran only on its structures, so a level beside a charge of +1 isn't settled here either.", "As the Fermi level rises through the gap, the defect's charge seems to go from +3 to +2, then −1. (+3/+2) lies 1.20 eV above the valence-band top and 5.73 eV below the conduction-band bottom. (+2/−1) isn't settled, and came out 1.73 eV above the valence-band top and 5.20 eV below the conduction-band bottom. It takes more than one electron at once (negative U), and there the charge +1 lies 0.96 eV higher and 0 lies 0.09 eV higher.", "Counting from the valence-band top, the study from r²SCAN's energies, in HSE06's gap of 5.7 eV, has (+3/+2) at 0.46 eV; (+2/0) unsettled at 0.77 eV; (0/−1) at 0.94 eV. That puts (+3/+2) 5.22 eV and (0/−1) 4.73 eV below HSE06's conduction-band bottom. That study's energy at a charge of 0 isn't plain r²SCAN's, whose self-interaction tends to spread a carrier. The trapped hole's energy is taken from its orbital, as calculated in the same structure without that carrier. Not all of that study's levels are settled.", "At a charge of −1, it has 6 O at 2.09 to 2.41 Å, where Y had 8 O at 2.29 to 2.52 Å (of which 2 O are now 3.06 Å away), and lies 0.3 Å off the site. At a charge of +2, with one unpaired electron and 92% of the atoms' spin on two O, it has 6 O at 2.03 to 2.49 Å, where Y had 8 O at 2.29 to 2.52 Å (of which 2 O are now 2.64 to 2.78 Å away), and lies 0.5 Å off the site, and one O atom has moved 1.2 Å towards the defect's site. At a charge of +3, it has 6 O at 2.03 to 2.33 Å, where Y had 8 O at 2.29 to 2.52 Å (of which 2 O are now 2.77 Å away), and lies 0.7 Å off the site, and one O atom has moved 1.6 Å off its site.", "At a charge of +2, DD-RSH-CAM leaves a force of 3.0 eV/Å, net of any in the perfect cell, on an atom, so that state might gain up to some tenths of an eV by relaxing. With self-interaction taken out, the study in r²SCAN traps a hole 0.94 eV from the valence-band top, at a charge of 0. Methods can differ by half an eV or more on such a carrier, even on one structure.", "In the study in r²SCAN, the last hole at a charge of +3 is bound hardly more deeply, if at all, than one that traps itself in the perfect crystal, which gains 0.50 eV with its self-interaction avoided. So it may belong or pass to the host, and that charge may not be stable."]}, "run_times": {"this_property": ["Our DFT code, r²SCAN DFPT permittivity and Born charges with their ground state (12 atoms, 72 k-points, further k-points of its own for the field's response): 8 s on 16 vCPUs (AMD EPYC).", "Our DFT code, RPA@r²SCAN dielectric matrix at one q-point with its ground state (12 atoms, 4 k-points, 1,321 empty bands, 150 eV screening cutoff): 19 s on 16 vCPUs (AMD EPYC).", "Our DFT code, DD-RSH-CAM single point (12 atoms, 40 k-points): 31 s on 16 vCPUs (AMD EPYC).", "Our DFT code, DD-RSH-CAM's screened stand-in single point with band energies (12 atoms, 40 k-points, bands at 4 k-points): 58 s on 16 vCPUs (AMD EPYC).", "Our DFT code, r²SCAN single point (12 atoms, 72 k-points): 7 s on 4 vCPUs (AMD EPYC).", "Our DFT code, HSE06 single point with band energies (12 atoms, 40 k-points, bands at 4 k-points): 84 s on 16 vCPUs (Intel Xeon).", "Our DFT code, r²SCAN single point with band energies (12 atoms, 126 k-points, bands at 4 k-points): 8 s on 4 vCPUs (AMD EPYC).", "Our DFT code, r²SCAN DFPT Γ-point phonons, permittivity and Born charges with their ground state (12 atoms, 72 k-points, further k-points of its own for the field's response): 16 s on 16 vCPUs (AMD EPYC).", "pydefect, finite-size charge corrections, 28 runs: 2 to 4 s each on 4 vCPUs, summing to 70 s.", "Its runs, timed or not, include those on the perfect crystal, and the semilocal search for the defect's structures."]}}